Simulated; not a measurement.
{"formula": "Ti8GeSi7", "space_group": "P-1", "property": "a calculation that gave no result", "of": {"calculation": "a search for hops in a learned potential", "settings": {"ion": "Ti", "by": "vacancy"}}, "method": {"name": "a search for hops in a learned potential, for the crystal as relaxed in r²SCAN", "program": "UPET 0.3.1, and the DFT code"}, "structure": {"cell": {"a": 8.227, "b": 8.233, "c": 8.837, "alpha": 110.16, "beta": 110.12, "gamma": 105.11}, "sites": [["Ti", "2i", 0.0361, 0.2114, 0.3754], ["Ti", "2i", 0.0871, 0.405, 0.1279], ["Ti", "2i", 0.1625, 0.8411, 0.3771], ["Ti", "2i", 0.2143, 0.0393, 0.1246], ["Ti", "2i", 0.2862, 0.4585, 0.872], ["Ti", "2i", 0.3359, 0.6592, 0.6243], ["Ti", "2i", 0.4129, 0.0894, 0.8751], ["Ti", "2i", 0.4608, 0.2888, 0.6227], ["Ge", "2i", 0.2594, 0.7118, 0.1248], ["Si", "2i", 0.0121, 0.4679, 0.625], ["Si", "2i", 0.0934, 0.1368, 0.8748], ["Si", "2i", 0.1565, 0.112, 0.625], ["Si", "2i", 0.2382, 0.7831, 0.8725], ["Si", "2i", 0.344, 0.3869, 0.3751], ["Si", "2i", 0.4068, 0.3622, 0.1249], ["Si", "2i", 0.49, 0.0353, 0.3773]], "relaxed_in": "r²SCAN", "starting_structure": "an ordered model of a disordered alloy, made by putting other elements into a structure from the Materials Project or the Crystallography Open Database and relaxing it with the learned potential PET-OMat"}, "ground_state": {"method": "r²SCAN", "program": "dft", "energy_above_hull_meV_per_atom": 8, "magnetic_order": "none"}, "notes_on_the_results": {"notes": ["No barrier is given for Ti by vacancies, since the lowest path that was found between Ti's own sites needs a hop of 3.20 Å, while Si's lie 2.54 Å from them, so that a cycle of jumps through those, which isn't tried, may be lower. So DFT had no sound path to calculate. The search ran in the learned potential PET-MAD, in a supercell of 64 atoms that repeats every 9.8 Å, with the crystal's lattice held. The vacancy and its saddles were then relaxed again in a cell of 256 atoms (16.4 Å), whose energies are given. The vacancy is lowest at Ti2. It is 0.29 eV higher at Ti3, 0.30 eV higher at Ti8, 0.30 eV higher at Ti5 and 0.36 eV higher at Ti7. Energies are counted from the vacancy's lowest form. The vacancy's lowest hops are one from Ti5 to Ti5, of 3.19 Å, with its saddle at 3.06 eV; one from Ti8 to Ti5, of 3.16 Å, at 3.07 eV; one from Ti8 to Ti1, of 3.16 Å, at 3.26 eV; one from Ti3 to Ti6, of 3.21 Å, at 3.26 eV; one from Ti2 to Ti3, of 3.25 Å, at 3.31 eV. Of 42 candidate hops, 29 were followed to a saddle. As the potential relaxes them, without DFT, the hops that it followed to a saddle cross the crystal along [112] at 3.40 eV, which fails a check and may be far off. That figure doesn't count as a value. Every barrier, place, length and energy here, but the perfect crystal's, comes from structures that the learned potential relaxed and DFT didn't. Within one search, any second potential only recalculates the energies, with no atom moved, and its figures aren't given here."]}, "run_times": {"this_calculation": ["The learned potential PET-MAD, relaxations and nudged elastic bands for a vacancy's hops (63 atoms, at least 29 paths, minima and saddles relaxed again with 255 atoms): 9.4 min on 16 vCPUs (AMD EPYC)."]}}